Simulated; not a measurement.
{"material": "amorphous SiO₂/largely crystalline HfO₂ with an oxide layer of 50% Be and 50% Sn", "family": "dipole layers between amorphous silica and largely crystalline hafnia", "design": {"dopant": "Sn", "codopant": "Be", "share": 50}, "added_cations_1e14_per_cm2": {"Be": 3.63, "Sn": 3.63}, "method": "Learned potentials made this structure. NEP89 quenched the two films, and PET-MAD relaxed them, and then, with every mass set to 25 u, melted the middle of the stack at 5000 K, held it at 3200 K for 4.5 ps, cooled it to 1400 K in 9 ps and then to 100 K, and relaxed it. r²SCAN at 500 eV (PAW, Γ point, dipole correction) then relaxed it for up to 12 steps, towards 0.12 eV/Å. Atoms tagged 0 stayed where the potentials put them, and those tagged 2 moved as one body. The undoped stacks' and crystalline oxides' values were calculated beforehand in the DFT code, with the same PAW files. A threshold shift is the vacuum step of a blank, which is the same stack with a layer of HfO₂, less this stack's.", "check_against_measurements": "This method missed its check: for six elements, differences between mean shifts were 0.32 V off, where 0.25 was allowed and predicting no change gives 0.44. That supports a large change's direction, and not its size. The other quantities are unchecked. No measured shift was compared for Be. No measured shift was compared for Sn.", "limits": "There is no silicon channel, gate metal or fixed charge, and the layer was put at the interface by hand. The potentials have no explicit long-range electrostatics. PET-MAD's energies favour large dipoles more than r²SCAN's do, so it probably exaggerates differences between layers. The slab's free faces can set its gap. The melt's height is fixed by an assumed volume for each oxide, which the added thickness mostly repeats.", "note": "This is one small glass. Its step scatters from glass to glass by 0.6 to 1.2 V, depending on the layer, so only the mean of many is a prediction. A state's shares are as the DFT code divides it among the atoms, and another division would give other shares.", "zero_of_the_shifts": "The blank only adds HfO₂ to HfO₂, which should shift nothing, yet its vacuum step lies 0.26 ± 0.05 V from that of the stack with no layer, for an unknown cause. So the zero of these shifts is unsure by about that much, and those from the blank were mostly more negative than the measured ones.", "threshold_shift_of_all_cells_V": {"mean": -0.002, "standard_error": 0.074, "cells": 120, "mean_from_the_stack_with_no_layer": 0.257}, "r2SCAN": {"vacuum_step_hafnia_less_silica_eV": -1.682, "slab_gap_eV": 3.147, "highest_filled_state_shares": {"Si": 0.0, "O": 0.95, "Hf": 0.04, "Sn": 0.0, "Be": 0.0}, "lowest_empty_state_shares": {"Si": 0.0, "O": 0.53, "Hf": 0.06, "Sn": 0.39, "Be": 0.02}, "threshold_shift_V": 0.081, "largest_force_left_eV_per_angstrom": 0.099, "dopants": {"Be": {"effective_coordination_number": 3.56, "oxygen_bond_angstrom": 1.631, "share_of_its_oxygens_on_Si": 0.07, "share_of_its_oxygens_on_Hf": 0.93}, "Sn": {"effective_coordination_number": 4.39, "oxygen_bond_angstrom": 1.986, "share_of_its_oxygens_on_Si": 0.18, "share_of_its_oxygens_on_Hf": 0.71}}, "Si_O_Si_bridges": 46, "oxygens_on_one_Si": 4, "O_O_bonds": 0}, "structure_from_the_learned_potentials": {"cell_angstrom": [10.5, 10.5, 28.0], "elements": "Si Si Si Si O Si O O O O O O O O Si O Si O O O O Si Si O Si O Si Si O Si O Si O O Si O O Si Si O Si O O O Si O Si O O O O O O O O Si O O O Si O O O O O O Si O O O Si O O O O Hf Hf Hf O O Hf O Hf O Hf O O Hf O O Hf Hf O O Hf Hf O O Hf Hf O O O O Hf O O Hf O Hf O O Hf O O O O O O O Hf O O O O Hf Hf O O O O O Hf Hf O O O O O O O O Hf Hf O O O O Sn Sn Be Be Be O O O Sn O O O Sn O O Be", "tags": "10110101010010101001100110010000001010010001110011011111001011010101111012222222211112211112212111111122111221212121221211121121221112221212222211111111111111111111", "positions_angstrom": [[5.499, 10.45, 11.421], [0.029, 0.477, 6.023], [5.002, 2.699, 12.07], [1.384, 1.042, 9.676], [0.359, 4.674, 5.383], [9.605, 2.622, 10.739], [9.82, 3.483, 7.406], [9.352, 1.203, 11.479], [0.684, 6.24, 7.593], [7.012, 0.455, 11.533], [0.181, 1.954, 5.371], [3.672, 9.9, 7.675], [10.04, 7.662, 9.729], [10.15, 7.222, 5.394], [4.591, 3.959, 9.351], [7.643, 7.976, 5.472], [10.263, 6.252, 8.914], [6.54, 6.491, 7.27], [8.519, 3.264, 5.103], [5.039, 10.414, 9.858], [0.883, 8.7, 11.731], [5.299, 6.483, 8.282], [2.772, 0.63, 7.073], [6.042, 3.128, 13.238], [8.437, 10.42, 11.103], [7.267, 3.893, 7.325], [9.726, 9.904, 8.544], [3.07, 4.863, 11.678], [4.418, 3.445, 7.774], [9.18, 8.419, 5.899], [9.658, 9.838, 5.223], [4.358, 3.107, 6.204], [4.987, 6.878, 5.192], [2.139, 1.494, 8.301], [0.15, 5.126, 11.563], [1.559, 10.446, 6.231], [5.498, 8.974, 12.022], [0.732, 6.16, 5.963], [6.57, 6.749, 5.682], [5.164, 7.972, 8.894], [3.713, 6.039, 5.854], [9.44, 8.628, 7.518], [3.912, 6.239, 7.458], [5.302, 2.969, 10.454], [4.211, 9.255, 9.093], [1.564, 4.921, 12.274], [8.556, 4.02, 8.28], [9.779, 0.637, 7.467], [3.686, 3.574, 12.447], [9.934, 6.502, 12.04], [2.232, 6.563, 5.462], [0.536, 2.356, 10.023], [5.536, 5.292, 9.323], [8.864, 9.002, 11.781], [8.509, 3.094, 9.62], [10.02, 7.954, 11.343], [7.074, 5.351, 5.032], [8.817, 5.601, 8.603], [9.722, 3.827, 11.816], [9.993, 3.36, 5.794], [0.475, 5.272, 9.981], [2.979, 9.128, 12.894], [3.708, 4.437, 5.506], [0.602, 10.129, 9.348], [3.584, 1.677, 6.115], [2.176, 0.515, 11.018], [7.146, 3.866, 5.7], [3.208, 4.461, 10.078], [3.039, 8.757, 10.134], [8.468, 10.136, 9.508], [2.28, 9.42, 11.408], [5.812, 2.971, 5.47], [9.903, 8.145, 16.898], [0.731, 6.725, 22.915], [7.735, 6.724, 22.908], [4.234, 0.106, 21.438], [5.984, 2.77, 22.538], [7.734, 0.108, 21.439], [5.984, 4.241, 21.145], [9.486, 6.769, 20.953], [9.483, 2.77, 22.545], [9.46, 3.126, 17.311], [2.497, 6.79, 18.883], [7.706, 5.68, 19.194], [0.822, 9.451, 17.639], [5.985, 6.768, 20.952], [9.485, 4.241, 21.154], [7.544, 9.881, 17.377], [1.846, 2.423, 16.907], [7.741, 8.195, 18.651], [2.913, 6.306, 15.748], [7.734, 5.356, 21.435], [7.73, 3.918, 22.965], [0.762, 2.846, 19.127], [0.734, 5.358, 21.441], [5.804, 7.327, 18.853], [4.412, 5.676, 19.295], [7.227, 4.664, 15.644], [0.712, 4.188, 17.557], [5.493, 3.598, 15.102], [7.709, 2.886, 19.081], [5.734, 3.774, 17.521], [2.481, 1.521, 20.956], [2.483, 9.494, 21.154], [9.447, 1.65, 18.82], [0.758, 0.306, 19.253], [4.144, 4.957, 15.019], [0.732, 0.108, 21.441], [5.986, 1.518, 20.955], [9.436, 7.033, 18.792], [2.48, 6.772, 20.957], [0.68, 8.143, 19.142], [4.234, 5.356, 21.437], [0.718, 5.561, 19.18], [4.236, 6.723, 22.911], [6.951, 8.655, 15.721], [9.483, 9.492, 21.149], [4.235, 3.915, 22.964], [4.334, 0.442, 19.326], [5.985, 9.49, 21.148], [5.896, 1.948, 18.801], [2.856, 5.151, 17.543], [9.465, 5.657, 17.245], [0.733, 1.475, 22.916], [1.556, 7.487, 14.546], [7.783, 4.332, 17.646], [2.484, 2.77, 22.541], [6.543, 1.079, 17.143], [7.732, 9.166, 22.966], [0.731, 9.168, 22.966], [3.948, 8.224, 19.156], [3.974, 2.956, 18.923], [2.448, 1.662, 18.876], [2.483, 8.02, 22.542], [4.234, 9.165, 22.965], [0.734, 3.918, 22.968], [2.17, 7.721, 17.122], [7.734, 1.475, 22.915], [5.458, 9.168, 17.615], [4.233, 1.473, 22.91], [2.484, 4.242, 21.152], [9.483, 1.521, 20.959], [5.984, 8.018, 22.538], [9.483, 8.019, 22.539], [6.088, 6.466, 13.537], [8.861, 6.783, 14.381], [9.531, 0.149, 17.374], [2.763, 10.468, 17.521], [7.087, 6.671, 15.166], [10.388, 6.795, 15.493], [4.284, 4.387, 18.27], [4.16, 9.654, 18.404], [5.437, 8.31, 16.257], [1.091, 5.223, 15.724], [4.392, 1.924, 15.338], [3.711, 6.309, 11.974], [2.748, 1.072, 15.753], [1.614, 10.118, 15.125], [4.209, 7.948, 15.128], [4.674, 1.104, 12.204], [4.599, 7.652, 13.102], [5.782, 6.718, 16.918], [7.738, 0.342, 19.307], [2.055, 8.93, 14.205]]}, "structure_after_r2SCAN": {"cell_angstrom": [10.5, 10.5, 28.0], "elements": "Si Si Si Si O Si O O O O O O O O Si O Si O O O O Si Si O Si O Si Si O Si O Si O O Si O O Si Si O Si O O O Si O Si O O O O O O O O Si O O O Si O O O O O O Si O O O Si O O O O Hf Hf Hf O O Hf O Hf O Hf O O Hf O O Hf Hf O O Hf Hf O O Hf Hf O O O O Hf O O Hf O Hf O O Hf O O O O O O O Hf O O O O Hf Hf O O O O O Hf Hf O O O O O O O O Hf Hf O O O O Sn Sn Be Be Be O O O Sn O O O Sn O O Be", "tags": "10110101010010101001100110010000001010010001110011011111001011010101111012222222211112211112212111111122111221212121221211121121221112221212222211111111111111111111", "positions_angstrom": [[5.524, 10.448, 11.358], [0.029, 0.477, 6.023], [5.032, 2.656, 12.014], [1.382, 1.05, 9.672], [0.359, 4.674, 5.383], [9.596, 2.62, 10.732], [9.82, 3.483, 7.406], [9.366, 1.196, 11.476], [0.684, 6.24, 7.593], [7.03, 0.454, 11.532], [0.181, 1.954, 5.371], [3.672, 9.9, 7.675], [10.07, 7.662, 9.719], [10.15, 7.222, 5.394], [4.599, 3.951, 9.335], [7.643, 7.976, 5.472], [10.269, 6.243, 8.91], [6.54, 6.491, 7.27], [8.519, 3.264, 5.103], [5.068, 10.439, 9.797], [0.905, 8.728, 11.726], [5.299, 6.483, 8.282], [2.772, 0.63, 7.073], [6.125, 3.04, 13.14], [8.452, 10.412, 11.103], [7.267, 3.893, 7.325], [9.726, 9.904, 8.544], [3.075, 4.806, 11.649], [4.418, 3.445, 7.774], [9.18, 8.419, 5.899], [9.658, 9.838, 5.223], [4.358, 3.107, 6.204], [4.987, 6.878, 5.192], [2.139, 1.494, 8.301], [0.171, 5.099, 11.542], [1.559, 10.446, 6.231], [5.526, 8.948, 11.888], [0.732, 6.16, 5.963], [6.57, 6.749, 5.682], [5.181, 7.976, 8.887], [3.713, 6.039, 5.854], [9.44, 8.628, 7.518], [3.912, 6.239, 7.458], [5.32, 2.942, 10.407], [4.234, 9.261, 9.071], [1.571, 4.82, 12.254], [8.556, 4.02, 8.28], [9.779, 0.637, 7.467], [3.732, 3.539, 12.414], [10.019, 6.503, 12.014], [2.232, 6.563, 5.462], [0.53, 2.361, 10.021], [5.528, 5.296, 9.332], [8.892, 8.995, 11.776], [8.502, 3.088, 9.615], [10.055, 7.958, 11.327], [7.074, 5.351, 5.032], [8.817, 5.601, 8.603], [9.708, 3.827, 11.806], [9.993, 3.36, 5.794], [0.482, 5.25, 9.963], [3.031, 9.106, 12.836], [3.708, 4.437, 5.506], [0.596, 10.137, 9.354], [3.584, 1.677, 6.115], [2.184, 0.528, 11.007], [7.146, 3.866, 5.7], [3.205, 4.419, 10.054], [3.053, 8.773, 10.102], [8.469, 10.13, 9.508], [2.305, 9.432, 11.377], [5.812, 2.971, 5.47], [10.009, 8.031, 16.68], [0.842, 6.63, 22.69], [7.845, 6.629, 22.682], [4.344, 0.011, 21.212], [6.094, 2.675, 22.312], [7.844, 0.012, 21.214], [6.094, 4.146, 20.92], [9.596, 6.674, 20.727], [9.593, 2.675, 22.319], [9.572, 3.013, 17.113], [2.612, 6.673, 18.664], [7.814, 5.588, 18.977], [0.925, 9.341, 17.405], [6.095, 6.673, 20.727], [9.595, 4.146, 20.928], [7.655, 9.767, 17.121], [1.921, 2.267, 16.695], [7.864, 8.106, 18.435], [3.01, 6.163, 15.545], [7.845, 5.26, 21.209], [7.84, 3.823, 22.74], [0.892, 2.746, 18.925], [0.844, 5.262, 21.215], [5.934, 7.231, 18.646], [4.53, 5.56, 19.075], [7.338, 4.536, 15.446], [0.824, 4.055, 17.356], [5.596, 3.427, 15.024], [7.818, 2.792, 18.874], [5.84, 3.646, 17.313], [2.591, 1.426, 20.73], [2.593, 9.399, 20.928], [9.553, 1.54, 18.595], [0.864, 0.209, 19.019], [4.316, 4.837, 14.891], [0.842, 0.013, 21.215], [6.096, 1.423, 20.729], [9.558, 6.941, 18.578], [2.59, 6.677, 20.731], [0.789, 8.046, 18.924], [4.344, 5.261, 21.211], [0.821, 5.462, 18.959], [4.346, 6.628, 22.685], [7.051, 8.528, 15.503], [9.593, 9.397, 20.923], [4.345, 3.82, 22.738], [4.454, 0.324, 19.103], [6.095, 9.395, 20.923], [6.027, 1.82, 18.578], [2.971, 5.016, 17.339], [9.578, 5.547, 17.036], [0.843, 1.38, 22.69], [1.626, 7.347, 14.358], [7.897, 4.231, 17.441], [2.594, 2.674, 22.315], [6.677, 0.997, 16.885], [7.842, 9.071, 22.74], [0.841, 9.072, 22.741], [4.057, 8.11, 18.926], [4.083, 2.84, 18.707], [2.568, 1.542, 18.658], [2.593, 7.925, 22.316], [4.345, 9.07, 22.739], [0.844, 3.823, 22.742], [2.268, 7.574, 16.908], [7.844, 1.38, 22.689], [5.586, 9.069, 17.413], [4.343, 1.378, 22.684], [2.594, 4.147, 20.926], [9.593, 1.426, 20.733], [6.094, 7.923, 22.312], [9.593, 7.924, 22.313], [6.205, 6.447, 13.275], [8.943, 6.623, 14.228], [9.629, 0.037, 17.16], [2.89, 10.323, 17.316], [7.153, 6.528, 14.945], [10.478, 6.642, 15.314], [4.382, 4.271, 18.069], [4.271, 9.536, 18.182], [5.562, 8.187, 16.072], [1.197, 5.074, 15.516], [4.447, 1.758, 15.156], [3.662, 6.275, 11.95], [2.81, 0.906, 15.548], [1.603, 9.956, 15.036], [4.319, 7.816, 14.981], [4.668, 1.068, 12.15], [4.672, 7.61, 12.967], [5.92, 6.606, 16.727], [7.813, 0.257, 19.068], [2.043, 8.809, 14.061]]}, "run_times": ["melt and quench of 2 cells with the learned potential PET-MAD, 64 runs (164 atoms): 2,167 to 7,486 s each on 4 vCPUs (AMD EPYC, Intel Xeon).", "r²SCAN relaxation, 128 runs (164 atoms): 135 to 988 s each on 16 vCPUs (AMD EPYC, Intel Xeon).", "HSE06 single point, 4 runs (164 atoms): 730 to 1,393 s each on 16 vCPUs (AMD EPYC, Intel Xeon)."]}